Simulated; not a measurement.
{"formula": "SnSb3As", "space_group": "Cc", "property": "electric field gradients and quadrupole couplings", "method": {"name": "r²SCAN+rVV10", "program": "dft", "known_error": "In our tests on 74 crystals, 83 quadrupole couplings of various elements lay typically 10% from the measured ones, and within 25% four times in five, though small ones can be far off."}, "notes": ["The gradients are for atoms at rest. Vzz is the tensor's principal value of largest size. A coupling is the size of eQVzz/h, for the isotope's tabulated quadrupole moment Q (Stone, IAEA, INDC(NDS)-0833, 2021). A site's number counts its element's sites in the structure's order.", "Spin–orbit coupling is left out, which can move the gradients at and beside Sn and Sb. In our tests it moved some heavy elements' by next to nothing, and Bi's in Bi₂Se₃ by over half."], "caution": "The crystal's structure or ground state is in some doubt; see the notes after the results.", "values": {"sites": {"Sn": {"Vzz_1e21_V_per_m2": -3.5, "asymmetry": 0.25}, "Sb1": {"Vzz_1e21_V_per_m2": -16.6, "asymmetry": 0.37, "isotope": "121Sb", "quadrupole_coupling_size_MHz": 218, "highest_NQR_line_MHz": 63.9}, "Sb2": {"Vzz_1e21_V_per_m2": -15.4, "asymmetry": 0.39, "isotope": "121Sb", "quadrupole_coupling_size_MHz": 202, "highest_NQR_line_MHz": 59.0}, "Sb3": {"Vzz_1e21_V_per_m2": -12.8, "asymmetry": 0.52, "isotope": "121Sb", "quadrupole_coupling_size_MHz": 169, "highest_NQR_line_MHz": 48.3}, "As": {"Vzz_1e21_V_per_m2": -8.2, "asymmetry": 0.43, "Vzz_axis": "at 70° to its shortest bond (to Sb)", "isotope": "75As", "quadrupole_coupling_size_MHz": 61.7, "highest_NQR_line_MHz": 31.8}}}, "structure": {"cell": {"a": 11.936, "b": 6.609, "c": 7.99, "beta": 100.74}, "sites": [["Sn", "4a", 0, 0.0798, 0], ["Sb", "4a", 0.0316, 0.3911, 0.2544], ["Sb", "4a", 0.2206, 0.3428, 0.7385], ["Sb", "4a", 0.3624, 0.3245, 0.1723], ["As", "4a", 0.1785, 0.1403, 0.4455]], "relaxed_in": "r²SCAN+rVV10", "starting_structure": "a calculated one from the Alexandria database"}, "ground_state": {"method": "r²SCAN+rVV10", "program": "dft", "energy_above_hull_meV_per_atom": 86, "magnetic_order": "none"}, "notes_on_the_results": {"notes": ["By Löwdin's projections, As's p orbital along the axis of Vzz holds 1.27 electrons, and the two across it 1.08 each on average. These counts move charge from anions to cations, so they compare only between sites with like neighbours, and to about 0.03 electron. In our tests an imbalance of under 0.2 electron followed the gradient poorly.", "The remaining notes are on the crystal's structure and ground state.", "In r²SCAN+rVV10, a gap as narrow as this crystal's is often half the real one, or less."]}, "run_times": {"this_property": ["r²SCAN+rVV10 single point with electric field gradients (10 atoms, 120 k-points): 41 s on 4 vCPUs (AMD EPYC).", "r²SCAN+rVV10 single point (10 atoms, 120 k-points): 60 s on 4 vCPUs (AMD EPYC).", "Together these used 6.7 vCPU-minutes."]}}